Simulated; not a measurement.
{"formula": "Sc5SnS4", "space_group": "I4/m", "property": "electric field gradients and quadrupole couplings", "method": {"name": "r²SCAN", "program": "our DFT code", "known_error": "In our tests on 74 crystals, 83 quadrupole couplings of various elements lay typically 10% from the measured ones, and within 25% four times in five, though small ones can be far off."}, "notes": ["The gradients are for atoms at rest. Vzz is the tensor's principal value of largest size. A coupling is the size of eQVzz/h, for the isotope's tabulated quadrupole moment Q (Stone, IAEA, INDC(NDS)-0833, 2021). A site's number counts its element's sites in the structure's order.", "Spin–orbit coupling is left out, which can move the gradients at and beside Sn. In our tests it moved some heavy elements' by next to nothing, and Bi's in Bi₂Se₃ by over half."], "caution": "Some of these results are doubtful; see the notes after them.", "values": {"sites": {"Sc1": {"Vzz_1e21_V_per_m2": -4.33, "asymmetry": 0.0, "Vzz_axis": "along c (towards a neighbouring Sn)", "isotope": "45Sc", "quadrupole_coupling_size_MHz": 23.0, "highest_NQR_line_MHz": 4.93}, "Sc2": {"Vzz_1e21_V_per_m2": -2.44, "asymmetry": 0.35, "Vzz_axis": "at right angles to c (along its bonds to S and Sn)", "isotope": "45Sc", "quadrupole_coupling_size_MHz": 13.0, "highest_NQR_line_MHz": 2.75}, "Sn": {"Vzz_1e21_V_per_m2": -0.74, "asymmetry": 0.0}, "S": {"Vzz_1e21_V_per_m2": -0.82, "asymmetry": 0.2, "isotope": "33S", "quadrupole_coupling_size_MHz": 1.38, "highest_NQR_line_MHz": 0.696}}}, "structure": {"cell": {"a": 8.464, "c": 5.385}, "sites": [["Sc", "2a", 0, 0, 0], ["Sc", "8h", 0.1873, 0.3959, 0], ["Sn", "2b", 0, 0, 0.5], ["S", "8h", 0.1037, 0.6989, 0]], "relaxed_in": "r²SCAN", "starting_structure": "a guess, made by putting other elements into a known structure and scaling its cell"}, "ground_state": {"method": "r²SCAN", "program": "our DFT code", "energy_above_hull_meV_per_atom": 95, "magnetic_order": "none"}, "repeats": [{"of": "a calculation of field gradients", "report": ["Electric field gradients at Sc, by VASP in r²SCAN, for the crystal at rest. Vzz is the tensor's principal value of largest size, in 10²¹ V/m², and η its asymmetry. C_Q is the size of eQVzz/h, for ⁴⁵Sc, which has spin 7/2 and Q = −220 mb. Every atom is held where it was in our DFT code's calculation of the field gradients.", "Sc1: Vzz = −4.65 along c (towards a neighbouring Sn) and η = 0, so ⁴⁵Sc has C_Q = 24.7 MHz and its highest NQR line at 5.30 MHz.", "Sc2: Vzz = −2.60 at right angles to c (along its bonds to S and Sn) and η = 0.35, so ⁴⁵Sc has C_Q = 13.8 MHz and its highest NQR line at 2.93 MHz.", "Of these sites Sc1 counts, since its gradient is the largest.", "Vzz at other sites: Sn −1.28, S −0.81.", "Spin–orbit coupling is left out, which can move the gradients at and beside Sn.", "In our tests in r²SCAN, gradients of over 10²¹ V/m² differed between the two codes by 2.5% in the median, and by 14% or more at one site in ten.", "The number of sites follows from the structure, which the repeat holds, so it isn't checked."]}], "notes_on_the_results": {"notes": ["At Sn and S, a coarser mesh of k-points may change the gradient by up to a quarter, or by 0.04 × 10²¹ V/m² where it is small."]}, "run_times": {"this_property": ["Our DFT code, r²SCAN single point with electric field gradients, 2 runs (10 atoms): 14 s (1,215 k-points) and 22 s (2,048 k-points) on 16 vCPUs."]}}